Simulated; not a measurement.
{"material": "amorphous SiO₂/largely crystalline HfO₂ with an oxide layer of 75% Gd and 25% Zr", "family": "dipole layers between amorphous silica and largely crystalline hafnia", "design": {"dopant": "Zr", "codopant": "Gd", "share": 75}, "added_cations_1e14_per_cm2": {"Gd": 5.44, "Zr": 1.81}, "method": "Learned potentials made this structure. NEP89 quenched the two films, and PET-MAD relaxed them, and then, with every mass set to 25 u, melted the middle of the stack at 5000 K, held it at 3200 K for 4.5 ps, cooled it to 1400 K in 9 ps and then to 100 K, and relaxed it. r²SCAN in VASP at 420 eV (PAW, Γ point, dipole correction) then relaxed it for up to 12 steps, towards 0.12 eV/Å. Atoms tagged 0 stayed where the potentials put them, and those tagged 2 moved as one body. A threshold shift is the vacuum step of a blank, which is the same stack with a layer of HfO₂, less this stack's. The learned potential is poor for open 4f shells, so it melted Y in place of Gd, and only the DFT relaxation tells the two apart. There Gd is trivalent, with its 4f electrons held in the core, so their levels are left out of the gap. Our DFT code has no PAW file of Eu, Gd or Yb with 4f in the core, so VASP calculated these cells. The undoped ones are our DFT code's.", "check_against_measurements": "This method missed its check: for six elements, differences between mean shifts were 0.32 V off, where 0.25 was allowed and predicting no change gives 0.44. That supports a large change's direction, and not its size. The other quantities are unchecked. Measured with Gd alone, in other stacks: about −0.35 V from a cap of unknown dose, though +0.11 V without the gate's silicon overlayer (Caraveo-Frescas et al., Applied Physics Letters, 2012). No measured shift was compared for Zr.", "limits": "There is no silicon channel, gate metal or fixed charge, and the layer was put at the interface by hand. The potentials have no explicit long-range electrostatics. PET-MAD's energies favour large dipoles more than r²SCAN's do, so it probably exaggerates differences between layers. The slab's free faces can set its gap. The melt's height is fixed by an assumed volume for each oxide, which the added thickness mostly repeats.", "note": "This is one small glass. Its step scatters from glass to glass by 0.6 to 1.2 V, depending on the layer, so only the mean of many is a prediction. A state's shares are of its weight inside VASP's PAW spheres, and another division would give other shares.", "zero_of_the_shifts": "The blank only adds HfO₂ to HfO₂, which should shift nothing, yet its vacuum step lies 0.26 ± 0.05 V from that of the stack with no layer, for an unknown cause. So the zero of these shifts is unsure by about that much, and those from the blank were mostly more negative than the measured ones. This layer's mean shift is negative from the blank and positive from the stack with no layer, so the calculation doesn't show which way it moves a threshold.", "threshold_shift_of_all_cells_V": {"mean": -0.244, "standard_error": 0.07, "cells": 128, "mean_from_the_stack_with_no_layer": 0.021}, "r2SCAN": {"vacuum_step_hafnia_less_silica_eV": -0.688, "slab_gap_eV": 4.234, "highest_filled_state_shares": {"O": 0.95, "Si": 0.0, "Hf": 0.05, "Zr": 0.0, "Gd": 0.0}, "lowest_empty_state_shares": {"O": 0.19, "Si": 0.0, "Hf": 0.52, "Zr": 0.22, "Gd": 0.07}, "threshold_shift_V": -1.166, "largest_force_left_eV_per_angstrom": 0.242, "dopants": {"Gd": {"effective_coordination_number": 5.32, "oxygen_bond_angstrom": 2.298, "share_of_its_oxygens_on_Si": 0.29, "share_of_its_oxygens_on_Hf": 0.64}, "Zr": {"effective_coordination_number": 5.15, "oxygen_bond_angstrom": 2.072, "share_of_its_oxygens_on_Si": 0.0, "share_of_its_oxygens_on_Hf": 0.73}}, "Si_O_Si_bridges": 46, "oxygens_on_one_Si": 5, "O_O_bonds": 0}, "structure_from_the_learned_potentials": {"cell_angstrom": [10.5, 10.5, 29.0], "elements": "O O O O O O O O O O Si O O Si O Si O Si Si Si O O Si O Si Si O O O O O O O O O Si Si Si Si O O O O Si Si Si Si O O O O O O Si O Si Si Si O Si Si O O O Si O O O O O O O Hf O O Hf O O O Hf Hf O Hf O Hf Hf Hf Hf O Hf O O Hf O O O Hf Hf Hf O O O O O O O O O O O O Hf Hf O Hf Hf O O O Hf O O Hf O O O O O Hf O O O O O O Hf O O Hf O O O O Hf O O O O O O O O O Zr Gd O Zr O Gd O Gd O Gd Gd Gd", "tags": "000000101001100110010111001110000001011111110011010100101011101010111111111211222211112211212122112222211112221211221211111121212122122122112222111111111111111111111", "positions_angstrom": [[5.554, 1.892, 6.193], [6.562, 4.452, 5.685], [10.26, 9.547, 7.631], [0.335, 1.472, 8.749], [4.855, 10.169, 7.558], [3.696, 0.195, 5.217], [9.516, 4.826, 12.946], [0.95, 10.071, 5.304], [1.859, 1.234, 11.82], [6.982, 8.707, 7.659], [5.445, 3.518, 6.488], [3.74, 7.69, 13.252], [6.58, 1.627, 10.374], [2.313, 3.588, 6.121], [0.058, 5.784, 7.896], [3.463, 7.213, 9.573], [1.398, 4.719, 10.079], [0.138, 5.9, 6.282], [1.889, 1.726, 8.353], [3.669, 8.875, 12.156], [4.656, 7.613, 8.463], [1.908, 7.099, 9.074], [4.763, 6.566, 13.887], [7.983, 3.716, 9.571], [2.177, 0.62, 5.677], [10.296, 10.442, 8.959], [6.99, 3.877, 11.969], [4.593, 1.368, 11.639], [8.861, 2.046, 11.5], [8.821, 9.131, 5.6], [3.919, 3.954, 6.03], [5.776, 3.847, 8.077], [0.394, 7.495, 5.932], [2.238, 0.575, 7.286], [6.264, 9.827, 5.417], [5.855, 0.247, 11.116], [7.304, 8.705, 6.045], [3.167, 1.943, 11.135], [0.682, 6.014, 9.38], [10.064, 7.431, 13.054], [8.921, 10.455, 9.833], [6.311, 5.624, 10.083], [3.542, 8.432, 10.629], [2.541, 4.95, 11.228], [7.601, 5.665, 6.128], [6.919, 4.729, 8.882], [8.768, 0.421, 11.404], [2.084, 9.319, 12.504], [7.612, 5.646, 7.75], [3.676, 5.84, 10.429], [9.173, 5.46, 5.681], [6.184, 4.686, 16.026], [2.057, 3.175, 7.669], [10.387, 9.056, 6.088], [0.922, 9.87, 10.064], [5.102, 0.3, 6.074], [6.624, 5.474, 11.655], [5.566, 8.991, 8.423], [3.141, 3.482, 11.649], [1.093, 10.307, 11.624], [7.586, 2.794, 10.84], [7.103, 7.134, 5.59], [5.381, 5.711, 12.642], [1.957, 2.213, 5.255], [9.513, 6.2, 12.12], [1.336, 4.87, 5.771], [5.801, 9.679, 9.88], [7.834, 6.489, 12.052], [2.026, 5.548, 12.627], [10.078, 6.401, 10.554], [2.97, 1.708, 9.558], [5.012, 9.734, 12.344], [4.781, 3.475, 16.817], [10.243, 8.982, 18.99], [8.263, 7.441, 20.186], [1.348, 7.222, 22.25], [8.851, 10.255, 15.012], [2.706, 3.59, 16.778], [8.348, 5.857, 23.726], [10.098, 4.557, 23.355], [4.85, 1.973, 22.253], [4.85, 5.854, 23.722], [10.158, 7.035, 19.608], [1.403, 0.932, 19.813], [9.815, 0.543, 19.311], [6.316, 6.682, 16.538], [6.596, 9.806, 23.352], [6.601, 4.561, 23.353], [9.126, 3.892, 16.392], [6.541, 1.279, 19.121], [6.596, 8.333, 21.96], [9.538, 5.394, 18.556], [1.347, 1.971, 22.255], [1.48, 7.032, 20.26], [1.347, 8.662, 23.776], [8.346, 0.604, 23.73], [0.953, 8.913, 17.25], [6.78, 8.418, 19.084], [10.096, 9.808, 23.353], [3.099, 3.083, 21.969], [10.098, 3.083, 21.967], [8.345, 8.663, 23.773], [4.851, 3.414, 23.78], [7.275, 8.364, 17.154], [0.206, 0.338, 17.292], [5.051, 7.155, 20.079], [6.88, 6.23, 18.444], [4.844, 0.604, 23.725], [10.098, 8.333, 21.963], [3.098, 8.334, 21.963], [4.37, 2.769, 14.879], [8.347, 7.221, 22.248], [4.133, 9.52, 16.889], [6.031, 7.305, 14.572], [4.847, 7.222, 22.249], [3.099, 4.557, 23.355], [10.384, 7.934, 15.749], [1.349, 5.853, 23.724], [7.832, 10.121, 19.371], [5.953, 5.191, 19.752], [5.173, 10.149, 15.409], [0.132, 2.697, 18.598], [1.535, 2.054, 17.325], [4.408, 4.829, 18.554], [8.349, 3.414, 23.78], [2.668, 9.0, 18.603], [10.095, 5.805, 21.768], [8.484, 1.975, 20.102], [8.348, 1.971, 22.255], [4.749, 1.673, 20.095], [1.347, 3.411, 23.783], [3.09, 0.556, 21.769], [7.315, 10.452, 12.036], [3.098, 5.806, 21.769], [10.094, 0.555, 21.77], [3.268, 0.251, 19.654], [4.847, 8.662, 23.776], [6.595, 0.556, 21.769], [8.811, 3.482, 18.417], [5.701, 1.87, 17.384], [1.345, 0.603, 23.727], [6.6, 5.806, 21.766], [6.601, 3.084, 21.966], [3.096, 9.809, 23.354], [0.939, 6.896, 17.82], [0.716, 2.217, 15.486], [6.871, 3.545, 19.086], [2.452, 8.87, 15.871], [7.66, 2.192, 14.646], [8.408, 1.535, 17.665], [4.615, 7.556, 17.235], [3.751, 5.744, 14.817], [10.074, 10.363, 12.228], [10.088, 5.886, 16.535], [3.168, 6.763, 18.901], [0.988, 5.446, 15.259], [9.234, 1.445, 15.793], [8.309, 6.309, 15.576], [7.941, 4.32, 14.486], [5.242, 9.918, 18.803], [5.701, 1.21, 14.204], [3.126, 0.833, 17.638], [1.591, 7.288, 14.195], [2.381, 3.915, 14.536], [8.505, 8.272, 14.523]]}, "structure_after_r2SCAN": {"cell_angstrom": [10.5, 10.5, 29.0], "elements": "O O O O O O O O O O Si O O Si O Si O Si Si Si O O Si O Si Si O O O O O O O O O Si Si Si Si O O O O Si Si Si Si O O O O O O Si O Si Si Si O Si Si O O O Si O O O O O O O Hf O O Hf O O O Hf Hf O Hf O Hf Hf Hf Hf O Hf O O Hf O O O Hf Hf Hf O O O O O O O O O O O O Hf Hf O Hf Hf O O O Hf O O Hf O O O O O Hf O O O O O O Hf O O Hf O O O O Hf O O O O O O O O O Zr Gd O Zr O Gd O Gd O Gd Gd Gd", "tags": "000000101001100110010111001110000001011111110011010100101011101010111111111211222211112211212122112222211112221211221211111121212122122122112222111111111111111111111", "positions_angstrom": [[5.554, 1.892, 6.193], [6.562, 4.452, 5.685], [10.26, 9.547, 7.631], [0.335, 1.472, 8.749], [4.855, 10.169, 7.558], [3.696, 0.195, 5.217], [9.708, 4.636, 12.641], [0.95, 10.071, 5.304], [1.951, 1.108, 11.878], [6.982, 8.707, 7.659], [5.445, 3.518, 6.488], [3.921, 7.615, 13.367], [6.661, 1.542, 10.321], [2.313, 3.588, 6.121], [0.058, 5.784, 7.896], [3.524, 7.074, 9.539], [1.366, 4.624, 9.979], [0.138, 5.9, 6.282], [1.889, 1.726, 8.353], [3.772, 8.733, 12.211], [4.656, 7.613, 8.463], [1.933, 7.07, 9.12], [4.828, 6.308, 13.78], [7.989, 3.681, 9.517], [2.177, 0.62, 5.677], [10.296, 10.442, 8.959], [7.035, 3.803, 11.907], [4.637, 1.32, 11.484], [8.918, 1.997, 11.458], [8.821, 9.131, 5.6], [3.919, 3.954, 6.03], [5.776, 3.847, 8.077], [0.394, 7.495, 5.932], [2.238, 0.575, 7.286], [6.264, 9.827, 5.417], [5.877, 0.216, 11.113], [7.304, 8.705, 6.045], [3.191, 1.862, 11.125], [0.7, 5.982, 9.358], [10.116, 7.274, 12.988], [8.945, 10.389, 9.855], [6.391, 5.663, 10.058], [3.716, 8.111, 10.751], [2.603, 4.848, 11.031], [7.601, 5.665, 6.128], [6.919, 4.729, 8.882], [8.813, 0.363, 11.428], [2.156, 9.156, 12.447], [7.612, 5.646, 7.75], [3.755, 5.548, 10.077], [9.173, 5.46, 5.681], [6.377, 4.085, 15.83], [2.057, 3.175, 7.669], [10.387, 9.056, 6.088], [0.961, 9.861, 10.04], [5.102, 0.3, 6.074], [6.651, 5.406, 11.615], [5.566, 8.991, 8.423], [3.092, 3.4, 11.655], [1.161, 10.197, 11.624], [7.641, 2.723, 10.771], [7.103, 7.134, 5.59], [5.276, 5.61, 12.386], [1.957, 2.213, 5.255], [9.577, 6.097, 12.007], [1.336, 4.87, 5.771], [5.808, 9.633, 9.887], [7.878, 6.343, 12.122], [2.159, 5.715, 12.279], [10.056, 6.394, 10.454], [2.937, 1.691, 9.556], [5.035, 9.717, 12.35], [5.103, 2.833, 16.709], [10.623, 8.516, 18.779], [8.622, 6.951, 19.836], [1.718, 6.738, 21.874], [8.9, 9.92, 14.907], [3.028, 3.101, 16.686], [8.717, 5.372, 23.349], [10.468, 4.073, 22.978], [5.22, 1.489, 21.876], [5.22, 5.369, 23.346], [10.508, 6.529, 19.312], [1.833, 0.521, 19.395], [10.139, 0.047, 18.996], [6.564, 6.022, 16.332], [6.966, 9.321, 22.976], [6.97, 4.076, 22.976], [9.452, 3.382, 16.155], [6.927, 0.691, 18.704], [6.966, 7.849, 21.584], [9.848, 4.864, 18.33], [1.717, 1.487, 21.878], [1.824, 6.548, 19.933], [1.716, 8.178, 23.399], [8.716, 0.12, 23.353], [1.237, 8.412, 17.042], [7.119, 7.868, 18.781], [10.466, 9.323, 22.976], [3.469, 2.598, 21.592], [10.468, 2.599, 21.59], [8.715, 8.178, 23.396], [5.221, 2.929, 23.403], [7.586, 7.768, 16.87], [0.561, -0.15, 17.025], [5.43, 6.609, 19.756], [7.212, 5.64, 18.199], [5.214, 0.12, 23.348], [10.468, 7.848, 21.586], [3.468, 7.85, 21.586], [4.661, 2.218, 14.816], [8.717, 6.737, 21.871], [4.441, 8.932, 16.645], [6.251, 6.735, 14.434], [5.217, 6.737, 21.872], [3.469, 4.073, 22.978], [10.538, 7.495, 15.66], [1.718, 5.368, 23.347], [8.197, 9.586, 19.009], [6.305, 4.585, 19.49], [5.662, 9.325, 15.249], [0.415, 2.174, 18.317], [1.913, 1.515, 17.182], [4.734, 4.235, 18.371], [8.719, 2.93, 23.403], [3.026, 8.503, 18.348], [10.465, 5.32, 21.391], [8.785, 1.476, 19.772], [8.718, 1.486, 21.878], [5.147, 1.176, 19.698], [1.717, 2.927, 23.406], [3.46, 0.071, 21.392], [7.345, 10.421, 12.051], [3.468, 5.322, 21.392], [10.463, 0.071, 21.393], [3.665, -0.269, 19.328], [5.217, 8.177, 23.4], [6.965, 0.071, 21.392], [9.131, 2.986, 18.132], [6.167, 1.159, 16.847], [1.715, 0.118, 23.35], [6.969, 5.321, 21.389], [6.97, 2.6, 21.589], [3.466, 9.324, 22.977], [1.247, 6.381, 17.554], [1.162, 1.732, 15.291], [7.113, 2.956, 18.619], [2.696, 8.479, 15.669], [8.18, 1.83, 14.334], [8.759, 1.035, 17.389], [4.911, 6.986, 16.994], [3.854, 5.386, 14.638], [10.14, 10.313, 12.23], [10.337, 5.392, 16.301], [3.5, 6.165, 18.629], [1.156, 4.96, 14.96], [9.643, 1.082, 15.545], [8.511, 5.756, 15.427], [8.202, 3.939, 14.127], [5.612, 9.373, 18.502], [6.247, 0.672, 14.464], [3.578, 0.356, 17.341], [1.69, 6.97, 13.996], [2.692, 3.404, 14.438], [8.493, 7.901, 14.578]]}, "run_times": ["melt and quench of 2 cells with the learned potential PET-MAD, 64 runs (165 atoms): 2,067 to 12,737 s each on 4 vCPUs (AMD EPYC, Intel Xeon).", "r²SCAN relaxation in VASP, 128 runs (165 atoms): 1,001 to 4,158 s each on 16 vCPUs (AMD EPYC, Intel Xeon).", "HSE06 single point in VASP, 4 runs (165 atoms): 1,374 to 1,859 s each on 16 vCPUs (AMD EPYC, Intel Xeon)."]}